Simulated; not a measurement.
{"material": "amorphous Zn₄₀In₃₄Sn₂₆ oxide", "family": "amorphous oxide semiconductors", "design": {"base": "In", "second": "Sn", "second_percent": 26, "third": "Zn", "third_percent": 40, "fourth": null, "fourth_percent": 0}, "nominal_atomic_percent": {"In": 13.99, "O": 58.85, "Sn": 10.7, "Zn": 16.46}, "method": "One cell of this glass, which learned potentials quenched from the melt and DFT then relaxed. One cell's values scatter about the glass's. Springs kept the hot anions from pairing. So fast a quench leaves more disorder than a real glass has, and the composition may really crystallise or unmix. VASP then calculated the cells in r²SCAN+rVV10 at one k-point, without spin. A cell counts as relaxed if no force is over 0.15 eV/Å. A learned potential proposes how the ions follow a strain or a field, and directions in which it slides are pinned. That can leave one cell's modulus a fifth too high. The moduli are Voigt's averages, an upper bound. Neighbours are counted within 1.32 times the cation's usual distance to its three nearest anions, and their means are over the cations. The mean bond length averages each kind of bond's median. The formation energy is from the elements' crystals and molecules, whose runs had their own cutoff and k-meshes, with no correction. The electrons' responses are plain r²SCAN's. ε∞ is from our DFT code, by perturbation theory on a 3×3×3 mesh, with the cells as VASP had relaxed them. The ions' part of κ is VASP's, with Born charges from a finite field at one k-point. The spectrum is VASP's, of independent electrons on a 3×3×3 mesh, with the empty bands raised by HSE06's shift. Tauc's line is fitted where α is 30,000 to 200,000 per cm, and no gap is given where it ends well below the cells' lowest transitions. The index is at 633 nm, from our DFT code's ε∞, with that spectrum's dispersion.", "check_against_measurements": {"summary": "Against measurements on dense films and bulk glasses of oxides and oxynitrides, this method's mean error, and its root-mean-square error in a change, were: density 1% low and 5% (45 cases); Young's modulus 18% low and 21% (29 cases); index 1% high and 3% (34 cases); dielectric constant κ 3% low and 37% (76 cases); Tauc gap 13% low and 23% (31 cases, and 1 with no value). Over amorphous materials of all sorts, they were 1% high and 2% for 50 bond lengths, and 1% high and 13% for 53 coordination numbers. No formation energy or thermal conductivity was compared. Those cases had ε∞ from VASP's finite field at one k-point, so the index and κ with our DFT code's ε∞ haven't been compared with measurements.", "properties": {"density": {"bar": "met", "least_change_taken_as_resolved": "12%"}, "Young's modulus": {"bar": "missed, with an error in a change of 21% (23% among films), against a bar of 11% and 64% for predicting no change", "least_change_taken_as_resolved": "26%"}, "refractive index": {"bar": "missed, with an error in a change of 4.1% among films, against a bar of 3.5% and 19% for predicting no change", "least_change_taken_as_resolved": "7%"}, "dielectric constant κ": {"bar": "missed, with an error in a change of 37% (45% among films), against a bar of 15% and 90% for predicting no change", "least_change_taken_as_resolved": "57%"}, "mean bond length": {"bar": "missed, with an error in a change of 2.7% among films, against a bar of 2% and 22% for predicting no change", "least_change_taken_as_resolved": "4%"}, "mean coordination number": {"bar": "missed, with an error in a change of 13% (15% among films), against a bar of 10% and 69% for predicting no change", "least_change_taken_as_resolved": "17%"}}}, "atoms_in_the_cell": {"In": 14, "O": 57, "Sn": 10, "Zn": 16}, "density_g_per_cm3": 6.399, "youngs_modulus_gpa": 99.523, "mean_coordination": 5.375, "mean_bond_length_angstrom": 2.082, "formation_energy_ev_per_atom": -1.702, "static_dielectric_constant": 16.392, "refractive_index": 2.154, "bulk_modulus_gpa": 102.107, "shear_modulus_gpa": 37.204, "electronic_dielectric_constant": 4.403, "hse06_gap_between_levels_at_gamma_ev": 1.628, "failures": [], "structure_from_the_learned_potential": {"cubic_cell_side_angstrom": 10.738, "positions_angstrom": {"In": [[0.06, 5.104, 0.27], [9.014, 9.926, 8.201], [8.943, 2.505, 2.465], [3.149, 6.843, 10.429], [7.591, 4.714, 10.403], [0.866, 2.303, 5.368], [9.944, 2.097, 9.932], [1.366, 10.675, 8.456], [3.445, 4.618, 2.47], [5.771, 1.674, 1.432], [2.802, 5.236, 6.062], [3.416, 1.03, 3.651], [8.634, 7.175, 2.352], [2.04, 2.185, 0.999]], "O": [[3.333, 0.698, 8.796], [4.499, 1.978, 5.192], [7.653, 0.467, 1.849], [2.356, 0.125, 1.582], [10.227, 3.429, 6.485], [3.566, 5.445, 8.69], [5.865, 0.128, 10.282], [1.135, 6.775, 10.194], [6.962, 0.32, 4.766], [7.996, 6.035, 4.118], [4.664, 7.949, 9.357], [8.767, 5.941, 6.842], [10.204, 0.955, 7.92], [3.636, 7.383, 6.112], [4.662, 10.23, 6.847], [9.604, 9.132, 0.822], [10.708, 8.917, 8.708], [8.619, 8.886, 3.621], [5.059, 5.315, 6.263], [1.769, 2.194, 3.602], [3.979, 2.566, 2.082], [0.729, 8.744, 5.888], [7.503, 3.21, 5.819], [0.731, 0.616, 10.31], [6.498, 7.806, 7.077], [6.866, 8.501, 1.607], [2.479, 8.934, 7.958], [7.857, 8.642, 9.38], [10.525, 1.588, 1.586], [6.459, 5.458, 8.716], [6.193, 2.997, 10.562], [3.334, 9.72, 4.18], [8.17, 2.897, 8.525], [1.514, 4.191, 1.534], [9.917, 3.678, 3.857], [5.07, 0.006, 2.524], [9.186, 6.087, 9.77], [2.835, 3.003, 10.019], [10.362, 6.189, 2.023], [7.369, 0.489, 7.428], [2.071, 0.562, 6.328], [5.076, 5.737, 3.276], [1.164, 5.782, 7.25], [2.469, 3.209, 6.81], [6.09, 8.497, 4.578], [5.338, 2.578, 7.953], [4.319, 5.319, 0.648], [6.903, 2.914, 2.923], [0.53, 9.72, 3.261], [3.786, 7.788, 1.441], [0.193, 3.854, 9.285], [8.595, 9.127, 6.239], [9.806, 0.949, 5.185], [9.084, 3.555, 0.582], [8.418, 0.617, 9.923], [7.193, 5.835, 1.39], [2.229, 5.164, 4.1]], "Sn": [[6.692, 1.594, 9.109], [10.066, 9.693, 4.81], [8.855, 1.983, 6.743], [6.792, 9.829, 3.187], [4.933, 6.685, 7.819], [2.731, 9.268, 5.97], [0.349, 10.426, 1.447], [7.625, 9.819, 0.246], [3.781, 1.601, 7.039], [6.482, 9.716, 6.222]], "Zn": [[4.995, 6.879, 4.766], [6.786, 4.85, 3.107], [6.375, 4.127, 7.163], [2.018, 4.022, 8.604], [6.311, 2.171, 4.676], [0.997, 7.59, 7.72], [7.912, 6.887, 8.413], [10.183, 4.986, 7.813], [4.284, 9.77, 8.928], [3.474, 9.388, 2.237], [0.539, 4.863, 3.193], [4.46, 3.97, 9.986], [5.457, 6.823, 1.518], [7.944, 7.268, 5.607], [10.199, 7.804, 10.232], [8.946, 4.646, 5.25]]}}, "structure_relaxed_by_dft": {"cubic_cell_side_angstrom": 10.724, "positions_angstrom": {"In": [[0.06, 5.095, 0.272], [9.002, 9.915, 8.185], [8.932, 2.498, 2.469], [3.147, 6.828, 10.409], [7.576, 4.71, 10.39], [0.867, 2.303, 5.373], [9.931, 2.093, 9.926], [1.364, 10.646, 8.449], [3.443, 4.626, 2.453], [5.761, 1.681, 1.438], [2.81, 5.223, 6.046], [3.407, 1.04, 3.643], [8.634, 7.169, 2.348], [2.06, 2.178, 0.97]], "O": [[3.323, 0.694, 8.8], [4.49, 1.967, 5.195], [7.645, 0.463, 1.845], [2.356, 0.118, 1.58], [10.213, 3.424, 6.475], [3.557, 5.444, 8.675], [5.848, 0.117, 10.257], [1.135, 6.757, 10.149], [6.956, 0.322, 4.761], [7.984, 6.037, 4.109], [4.671, 7.939, 9.36], [8.751, 5.926, 6.835], [10.196, 0.957, 7.909], [3.634, 7.372, 6.109], [4.653, 10.221, 6.85], [9.586, 9.114, 0.828], [10.686, 8.902, 8.697], [8.61, 8.877, 3.612], [5.053, 5.305, 6.251], [1.753, 2.194, 3.601], [3.973, 2.571, 2.077], [0.725, 8.72, 5.877], [7.495, 3.206, 5.807], [0.73, 0.604, 10.295], [6.489, 7.798, 7.069], [6.84, 8.491, 1.6], [2.478, 8.901, 7.964], [7.834, 8.637, 9.363], [10.503, 1.58, 1.58], [6.444, 5.448, 8.708], [6.192, 2.989, 10.551], [3.328, 9.721, 4.188], [8.158, 2.901, 8.513], [1.521, 4.184, 1.522], [9.899, 3.684, 3.84], [5.06, 0.009, 2.525], [9.171, 6.079, 9.764], [2.844, 3.01, 9.988], [10.376, 6.206, 2.017], [7.351, 0.495, 7.417], [2.061, 0.552, 6.33], [5.068, 5.72, 3.27], [1.165, 5.753, 7.236], [2.469, 3.207, 6.799], [6.068, 8.495, 4.571], [5.327, 2.579, 7.949], [4.335, 5.316, 0.636], [6.889, 2.905, 2.915], [0.529, 9.722, 3.261], [3.764, 7.77, 1.438], [0.186, 3.842, 9.275], [8.581, 9.115, 6.232], [9.786, 0.952, 5.168], [9.066, 3.554, 0.589], [8.403, 0.619, 9.911], [7.204, 5.835, 1.387], [2.237, 5.18, 4.086]], "Sn": [[6.678, 1.594, 9.096], [10.05, 9.681, 4.807], [8.839, 1.978, 6.732], [6.777, 9.818, 3.184], [4.926, 6.685, 7.81], [2.726, 9.244, 5.974], [0.351, 10.413, 1.445], [7.61, 9.805, 0.245], [3.771, 1.596, 7.045], [6.466, 9.708, 6.214]], "Zn": [[5.0, 6.866, 4.757], [6.78, 4.839, 3.097], [6.376, 4.125, 7.152], [2.003, 4.033, 8.588], [6.299, 2.174, 4.671], [0.997, 7.555, 7.736], [7.902, 6.883, 8.403], [10.162, 4.974, 7.804], [4.31, 9.77, 8.954], [3.459, 9.355, 2.264], [0.546, 4.861, 3.188], [4.473, 3.973, 9.944], [5.462, 6.825, 1.508], [7.938, 7.257, 5.601], [10.189, 7.791, 10.227], [8.937, 4.639, 5.234]]}}, "run_times": ["r²SCAN response to a field in our DFT code, 4 runs (97 to 102 atoms): 26 to 31 s each on one H100."]}